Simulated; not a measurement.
{"formula": "TlTa(PO4)2", "space_group": "C2/m", "property": "effective masses", "method": {"name": "r²SCAN without spin–orbit coupling or phonons, as the bare bands' conductivity masses, averaged over each edge's carriers at 300 K", "program": "The DFT code and BoltzTraP2 26.3.1", "known_error": "We have no test on bands as narrow as its holes', whose masses depend strongly on the functional, and whose real carriers often hop as small polarons, while in our tests the electrons' masses of 12 semiconductors were 8% off HSE06's."}, "notes": ["A carrier's mass is the harmonic mean over directions.", "The distance to the next band is the least at one k-point, among the states within 0.1 eV of the edge.", "Spin–orbit coupling on its heavy atoms can change the masses markedly.", "Coordinates of k are in the reciprocal axes of the conventional cell.", "The remaining notes are on the crystal's structure and ground state.", "In a wide-gap oxide of Ti, V, Nb, Ta, Mo or W, the gap in r²SCAN is typically 0 to 15% below the measured edge of absorption, by our tests."], "structure": {"cell": {"a": 8.645, "b": 5.238, "c": 8.365, "beta": 92.91}, "sites": [["Tl", "2a", 0, 0, 0], ["Ta", "2c", 0, 0, 0.5], ["P", "4i", 0.3561, 0, 0.7044], ["O", "4i", 0.2136, 0, 0.5826], ["O", "4i", 0.3162, 0, 0.8741], ["O", "8j", 0.0465, 0.2633, 0.341]], "relaxed_in": "r²SCAN", "starting_structure": "a calculated one from the Open Quantum Materials Database"}, "values": {"electron_mass_mₑ": 1.6, "electron_masses_by_direction_mₑ": {"along b": 0.69, "at 7° from a": 3.3, "at 7° from the normal to the ab plane": 8.1}, "electron_density_of_states_mass_mₑ": 2.2, "effective_density_of_conduction_states_at_300_K_per_cm3": 8.5e+19, "conduction_bottom_at": "zone-boundary point k = (0, 0, 0.5)", "distance_to_the_next_conduction_band_eV": 0.14, "hole_mass_mₑ": 4.7, "hole_masses_by_direction_mₑ": {"at 10° from [10−1]": 2.9, "along b": 6.0, "at 12° from [101]": 8.1}, "hole_density_of_states_mass_mₑ": 8.4, "effective_density_of_valence_states_at_300_K_per_cm3": 6.1e+20, "valence_top_at": "zone-boundary point k = (1, 0, −0.5)", "distance_to_the_next_valence_band_eV": 0.16}, "ground_state": {"method": "r²SCAN", "program": "dft", "energy_above_hull_meV_per_atom": 0, "magnetic_order": "none"}, "notes_on_the_results": {"notes": ["The remaining notes are on the crystal's structure and ground state.", "An estimate puts this formula's other structure higher. It rests on a stored DFT result in the DFT code's r²SCAN+rVV10, shifted by a fit to the scale of the DFT code's r²SCAN. Only the shift depends on a structure that a learned potential relaxed."]}, "run_times": {"this_property": ["r²SCAN single point with band energies (12 atoms, 48 k-points, bands at 82 k-points): 13 s on 4 vCPUs (AMD EPYC).", "r²SCAN single point with band energies, 4 runs (12 atoms, 48 k-points): from 4 s (bands at 256 k-points) to 14 s (bands at 320 k-points) on 16 vCPUs, summing to 35 s.", "BoltzTraP2, band interpolation and Boltzmann transport (12 atoms, 6 bands, 583 irreducible k-points): 8 s on 4 vCPUs (Intel Xeon).", "Together these used 11 vCPU-minutes."]}}